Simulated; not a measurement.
{"formula": "Mg2In2SeS4", "space_group": "P-3m1", "property": "lattice thermal conductivity", "of": {"temperature_K": 300}, "method": {"name": "the phonons' Boltzmann equation with three-phonon, four-phonon and isotope scattering, and wave-like tunnelling between branches, on forces from r²SCAN+rVV10", "program": "The DFT code, phono3py 4.13 and FourPhonon 1.3, with our own scripts for the force constants", "known_error": "In our test of r²SCAN+rVV10 near 300 K on 14 crystals of layers or chains, and none of molecules, it was typically a factor of 1.4 from the measured value, and mostly too high."}, "notes": ["The crystal is taken as perfectly ordered, and any mixing of its elements on one kind of site, as in a solid solution, would usually lower the conductivity, and greatly if their masses differ widely.", "The conductivity is a mean over directions, for the perfect lattice as it is at 0 K, whether or not that survives to this temperature.", "The force constants were fitted to the forces in 100 randomly displaced supercells, with Born charges found by perturbation theory with r²SCAN.", "Across weak bonds the value is the least sure: in three layered crystals, other random supercells moved it by 11 to 24%, and the ratio of the best direction to the worst by up to 37%.", "The strongest bonds set the cubic forces' share, which says little of a loosely held atom.", "The carriers' medians are weighted by the heat that each mode carries, and that of the free path needn't be the product of the other two. These medians follow whichever modes still carry the heat, so more scattering can raise them.", "The carriers' speed along a direction is only its part that way, and the figures that name no direction are of the mean.", "Branches are counted from the lowest at each wavevector.", "The phonons' mesh has 1,445 wavevectors, and a listed mode's share of the heat is that of all its equivalent wavevectors together. The modes nearest Γ also stand for the longer waves that the mesh misses, so their shares, and those of the lowest frequencies, depend on the mesh.", "Tunnelling between branches is in the conductivity, and is left out of the shares of the heat and of the medians.", "An element's sites are numbered in the order in which the structure lists them.", "Wavevectors q are in the reciprocal axes of the conventional cell."], "caution": "The crystal's structure or ground state is in some doubt; see the notes after the results.", "values": {"conductivity_W_per_m_K": 6.5, "conductivity_by_axis_W_per_m_K": {"a": 9.0, "b": 9.0, "c": 1.6}, "isotopically_pure_conductivity_W_per_m_K": 6.6, "conductivity_in_100_nm_grains_W_per_m_K": 4.3, "conductivity_by_axis_within_one_100_nm_grain_W_per_m_K": {"a": 6.0, "b": 6.0, "c": 0.76}, "frequency_below_which_heat_is_carried_in_100_nm_grains_cm-1": {"50%": 71, "90%": 120}, "percent_of_heat_by_the_lowest_three_branches_in_100_nm_grains": 37, "lattice_thermal_diffusivity_mm2_per_s": 4.0, "isochoric_heat_capacity_MJ_per_m3_K": 1.65, "heat_carriers": {"median_free_path_nm": 42, "median_speed_km_per_s": 2.2, "median_lifetime_ps": 20, "percent_of_heat_capacity_that_carries_half_the_heat": 2.4}, "heat_carriers_along_the_best_direction": {"median_speed_km_per_s": 1.7, "median_lifetime_ps": 20, "percent_of_heat_capacity_that_carries_half_the_heat": 1.8}, "heat_carriers_along_the_worst_direction": {"median_speed_km_per_s": 1.8, "median_lifetime_ps": 84, "percent_of_heat_capacity_that_carries_half_the_heat": 0.06}, "frequency_below_which_heat_is_carried_cm-1": {"50%": 61, "90%": 104}, "percent_of_heat_by_frequency_cm-1": {"0 to 20": 11, "20 to 40": 18, "40 to 60": 19, "60 to 80": 23, "80 to 100": 18, "100 to 120": 5, "120 to 140": 2, "over 140": 5}, "percent_of_heat_by_branch": {"1": 10, "2": 16, "3": 20, "4": 10, "5": 9, "6": 13, "7 to 27": 22}, "modes_that_carry_the_most_heat": [{"branch": 3, "at": "q = (1/17, 0, 0)", "equivalent_wavevectors": 6, "frequency_cm-1": 29, "speed_km_per_s": 4.7, "lifetime_ps": 57, "percent_of_heat": 3.4}, {"branch": 3, "at": "q = (1/17, 0, 1/5)", "equivalent_wavevectors": 6, "frequency_cm-1": 32, "speed_km_per_s": 4.3, "lifetime_ps": 52, "percent_of_heat": 2.1}, {"branch": 2, "at": "q = (1/17, 0, 0)", "equivalent_wavevectors": 6, "frequency_cm-1": 15, "speed_km_per_s": 2.6, "lifetime_ps": 110, "percent_of_heat": 2.0}, {"branch": 2, "at": "q = (0, 1/17, 1/5)", "equivalent_wavevectors": 6, "frequency_cm-1": 19, "speed_km_per_s": 2.5, "lifetime_ps": 110, "percent_of_heat": 1.6}, {"branch": 1, "at": "q = (1/17, 0, 0)", "equivalent_wavevectors": 6, "frequency_cm-1": 11, "speed_km_per_s": 2.1, "lifetime_ps": 120, "percent_of_heat": 1.5}, {"branch": 1, "at": "q = (0, 1/17, 1/5)", "equivalent_wavevectors": 6, "frequency_cm-1": 17, "speed_km_per_s": 2.4, "lifetime_ps": 110, "percent_of_heat": 1.4}, {"branch": 3, "at": "q = (0, 1/17, 1/5)", "equivalent_wavevectors": 6, "frequency_cm-1": 30, "speed_km_per_s": 4.3, "lifetime_ps": 30, "percent_of_heat": 1.2}, {"branch": 2, "at": "q = (1/17, 1/17, 1/5)", "equivalent_wavevectors": 12, "frequency_cm-1": 29, "speed_km_per_s": 2.6, "lifetime_ps": 49, "percent_of_heat": 1.2}], "heat_capacity_weighted_anharmonic_linewidth_percent_of_frequency": 2.3, "cubic_forces_at_classical_thermal_displacements_percent_of_harmonic": 21, "four_phonon_percent_of_heat_carrying_phonons_scattering": 11, "tunnelling_percent_of_conductivity": 2}, "structure": {"cell": {"a": 3.889, "c": 15.75}, "sites": [["Mg", "2d", "1/3", "2/3", 0.1013], ["In", "2d", "1/3", "2/3", 0.6676], ["Se", "1a", 0, 0, 0], ["S", "2d", "1/3", "2/3", 0.4038], ["S", "2d", "1/3", "2/3", 0.8187]], "relaxed_in": "r²SCAN+rVV10", "starting_structure": "a calculated one, made by putting other elements into a structure from the Materials Project or the Crystallography Open Database and relaxing it with the learned potential PET-OMat"}, "ground_state": {"method": "r²SCAN+rVV10", "program": "dft", "energy_above_hull_meV_per_atom": 55, "magnetic_order": "none"}, "notes_on_the_results": {"notes": ["The conductivity would be 13% higher without four-phonon scattering, and 5% lower in the relaxation-time approximation.", "Our own correction for the longest sound waves, which phono3py's mesh samples poorly, gives 7% of the conductivity.", "The grains' walls are taken to scatter every phonon. The conductivity in grains includes 0.16 W/(m K) of tunnelling, which was calculated again with the walls' scattering added to the modes' widths. The values by axis within one grain include tunnelling.", "By the fitted force constants, the lowest optical mode at Γ is 31 cm⁻¹, moving the atoms mostly perpendicular to c, with 80% of its kinetic energy on In and 20% on S (19% on S1); and the lowest mode of the waves that double the cell, at A, is 17 cm⁻¹, moving the atoms mostly perpendicular to c, with 33% of its kinetic energy on In, 28% on S (19% on S2), 24% on Se and 15% on Mg. Under 40 cm⁻¹ the fit can be off by tens of cm⁻¹, and can hide a weak instability. A mode can be low because its atoms are heavy, so these shares needn't show which atom is held most loosely.", "A separate calculation of its harmonic spectrum, by frozen waves, found no imaginary mode at its own wavevectors.", "The remaining notes are on the crystal's structure and ground state.", "At its size, the gap in r²SCAN+rVV10 is typically 20 to 40% too narrow, by our tests, and can be under half the real one."]}, "run_times": {"this_property": ["Drawing of randomly displaced supercells: 1 s on 4 vCPUs (Intel Xeon).", "r²SCAN+rVV10 single point, 86 runs: from 5 s (45 atoms, 5 k-points) to 21 s (45 atoms, 24 k-points) on 16 vCPUs (AMD EPYC), summing to 13 min.", "r²SCAN+rVV10 single point, 18 runs (27 atoms): from 13 s (9 k-points) to 24 s (10 k-points) on 4 vCPUs, summing to 5.5 min.", "r²SCAN DFPT permittivity and Born charges with their ground state (9 atoms, 144 k-points, 432-point k-mesh for the density and further k-points of its own for the field's response): 45 s on 16 vCPUs (AMD EPYC).", "phono3py and FourPhonon, phonon Boltzmann transport with three-phonon scattering and randomly sampled four-phonon processes, after a fit of force constants to given forces (9 atoms, 1,445 three-phonon q-points): 3.7 min on 16 vCPUs (AMD EPYC).", "Together these used 5.0 vCPU-hours."]}}